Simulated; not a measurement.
{"formula": "LaTi2Rh2", "space_group": "I4/mmm", "property": "orbital make-up of the electronic states", "method": {"name": "r²SCAN, with Löwdin's projections of the states", "program": "our DFT code", "known_error": "In our tests on 61 crystals, our DFT code and VASP agreed within 0.05 eV on a centre and 1 point on a share nine times in ten, but another choice of orbitals often changes a share by 10 to 60% of itself, and typically moves a centre by 0.1 eV, or by 0.3 for an early metal's d and 0.7 for a metal's p."}, "notes": ["Our DFT code projects the states on free atoms' orbitals, made orthogonal by Löwdin's method, and our own script averages over energy, so counts and shares are approximate.", "A shell's centre is the mean energy of the middle 80% of its filled states, over all its element's atoms, and its marks are the means around their 10% and 90% points. Its count includes its share of the bonds, so a formally empty shell has one too.", "Energies are from the Fermi level, and states are counted down to −12 eV, or −17 for La 5d and Ti 3d. A shell may have gaps between its marks, so its centre is a mean and needn't be a level. Weight in a distant band can pull a mark far out, and the centre too.", "Densities of states are of both spins, and are converged to about 5%, except beside narrow peaks and in dips. Those at the Fermi level are averaged over about 0.1 eV, so beside a steep edge they take in its tail.", "The rest of the states lies in shells that aren't named, such as most elements' outer s, or in no orbital, as between the atoms. Most metals' empty p shells aren't projected on, so their neighbours' counts and shares take in part of that weight.", "The d shell of La is wide enough to take in part of the neighbours' states, so its weight in the filled states and at the Fermi level can be too high.", "The f shell of La is empty in the free atom, so its count is mixed in from other states, and its weight in the filled states and at the Fermi level depends much on the projection."], "values": {"filled_shells": {"La 5d": {"electrons_per_atom": 2.2, "centre_eV": -2.09, "lower_mark_eV": -4.0, "upper_mark_eV": -0.2}, "La 4f": {"electrons_per_atom": 0.2, "centre_eV": -1.78, "lower_mark_eV": -3.6, "upper_mark_eV": -0.2}, "Ti 3d": {"electrons_per_atom": 2.8, "centre_eV": -1.99, "lower_mark_eV": -3.8, "upper_mark_eV": -0.2}, "Rh 4d": {"electrons_per_atom": 8.3, "centre_eV": -3.13, "lower_mark_eV": -3.9, "upper_mark_eV": -2.1}}, "states_at_the_fermi_level_per_eV_per_atom": 0.93, "mean_states_per_eV_per_atom_in_ranges_from_the_fermi_level": {"−1.5 to 0 eV": 0.71, "−0.3 to 0 eV": 0.96, "0 to 0.3 eV": 0.83, "0 to 1.5 eV": 1.25}, "shares_at_the_fermi_level_percent": {"Ti 3d": 55, "La 5d": 23, "Rh 4d": 8, "La 4f": 2, "the rest": 12}, "states_at_the_fermi_level_per_eV_per_atom_of_its_element": {"La 5d": 1.05, "La 4f": 0.091, "Ti 3d": 1.28, "Rh 4d": 0.2}}, "structure": {"cell": {"a": 4.302, "c": 10.768}, "sites": [["La", "2a", 0, 0, 0], ["Ti", "4d", 0, 0.5, 0.25], ["Rh", "4e", 0, 0, 0.3727]], "relaxed_in": "r²SCAN", "starting_structure": "a calculated one from the Alexandria database"}, "ground_state": {"method": "r²SCAN", "program": "our DFT code", "energy_above_hull_meV_per_atom": 40, "magnetic_order": "none"}, "notes_on_the_results": {"notes": ["Within 1.5 eV of the Fermi level the density of states, per eV and atom and averaged over about 0.1 eV, is highest (2.53) at +1.30 eV. Within 1.5 eV of the Fermi level it is lowest (0.34) at the lower end of that range."]}, "run_times": {"this_property": ["Our DFT code, r²SCAN single point with density of states (5 atoms, 9×9×9 k-mesh, 17×17×17 k-mesh for the density of states): 41 s on 4 vCPUs (AMD EPYC)."]}}